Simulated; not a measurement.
{"formula": "Mn3SbTe3", "space_group": "P6_3/m", "property": "surface energy and work function", "of": {"face": "(1 1 -2 0)", "termination": "half a plane of Sb, with Mn at 0.80 Å beneath it as cut"}, "method": {"name": "r²SCAN+rVV10 on a slab", "program": "dft", "known_error": "In our r²SCAN tests on four faces of Fe and Ni, work functions were 0.25 to 1.0 eV too low, and Fe's mean surface energy matched measurement; other magnets' are untested."}, "notes": ["The slab was started in the crystal's magnetic order, and no other was tried at the face.", "The surface stress is rough: in our test on one face of a metal, it went from 0.8 to 1.9 N/m with the mesh and the thickness.", "The moments are sizes, for each element's outermost atoms, however deep those lie. Each is within a sphere whose radius is about 0.4 of its atom's shortest bond, so a change in that bond at the face changes the value by that alone.", "The cut leaves half of one plane on each side, and a face that ends in a whole plane can have very different values.", "The cut breaks 5.5 Mn–Sb (2.90 Å) and 5.5 Mn–Te (2.70 to 2.77 Å) bonds per nm², besides 2.8 Mn–Mn (3.35 Å) contacts, for the two new faces together.", "The slab is bare and stoichiometric. A learned potential (PET-OMat) chose its cut and starting positions, from which r²SCAN+rVV10 relaxed it, with its middle held. A reconstruction may have been missed, and no other thickness was tried.", "The values leave out spin–orbit coupling.", "The remaining notes are on the crystal's structure and ground state.", "r²SCAN+rVV10 can give a metal moments that are too large, or that the real one lacks, and can choose the wrong order.", "r²SCAN's large moments on Mn made several metals' volumes over 5% too large in our tests."], "caution": "The crystal's structure or ground state is in some doubt; see the notes after the results.", "structure": {"cell": {"a": 10.388, "c": 4.027}, "sites": [["Mn", "6h", 0.4829, 0.1198, 0.25], ["Sb", "2c", "1/3", "2/3", 0.25], ["Te", "6h", 0.3512, 0.2946, 0.25]], "relaxed_in": "r²SCAN+rVV10", "starting_structure": "a calculated one, made by putting other elements into a structure from the Materials Project or the Crystallography Open Database and relaxing it with the learned potential PET-OMat", "slab": {"atoms": 28, "thickness_A": 10.4, "surface_cell": {"a": 4.03, "b": 17.99, "gamma": 90.0}}}, "values": {"surface_energy_J_per_m2": 0.45, "work_function_eV": 5.08, "tensile_surface_stress_averaged_over_directions_N_per_m": 1.1, "outer_atoms_move_out_from_slab_middle_A": {"Sb": 0.05}, "moment_within_spheres_of_topmost_atoms_μB": {"Sb": 0.41, "Mn": 4.0}, "their_moment_within_spheres_in_the_crystal_μB": {"Sb": 0.36, "Mn": 3.95}}, "ground_state": {"method": "r²SCAN+rVV10", "program": "dft", "energy_above_hull_meV_per_atom": 127, "magnetic_order": "antiferromagnetic"}, "notes_on_the_results": {"notes": ["Another cut of this face gives 0.48 J/m², as the mean of its two sides.", "The remaining notes are on the crystal's structure and ground state.", "Against the structure on which the magnetic orders were first compared, the lowest one's relaxation strains the crystal by up to 1.7% and shifts atoms by up to 0.12 Å."]}, "run_times": {"this_property": ["The learned potential PET-OMat, first guess at the structure, which DFT may not use (14 atoms): 13 s on 4 vCPUs (AMD EPYC).", "The learned potential PET-OMat, screening and relaxations of candidate slabs, 3 runs (at most 96 atoms): from 32 s (1 face) to 4.1 min (12 faces) on 16 vCPUs, summing to 6.3 min.", "r²SCAN+rVV10 relaxation in a fixed cell, 4 runs (spin-polarised, cell with vacuum, 6 steps): from 1.8 min (42 atoms, 16 k-points) to 5.2 min (28 atoms, 27 k-points) on 16 vCPUs (Intel Xeon), summing to 15 min.", "r²SCAN+rVV10 single point, 7 runs (spin-polarised): from 63 s (14 atoms, 612 k-points) to 3.9 min (28 atoms, 56 k-points, cell with vacuum) on 16 vCPUs (Intel Xeon), summing to 19 min.", "r²SCAN+rVV10 single point with band energies (42 atoms, 36 k-points, bands at 6 k-points, spin-polarised, cell with vacuum): 7.4 min on 16 vCPUs (Intel Xeon).", "Together these used 13 vCPU-hours.", "These runs were for 4 cuts of its faces together."]}}